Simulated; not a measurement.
{"formula": "Tl3ScPu2Te6", "space_group": "C2/m", "property": "electric field gradients and quadrupole couplings", "method": {"name": "r²SCAN+rVV10", "program": "dft", "known_error": "In our tests on 74 crystals, none a known magnet or with a U, 83 quadrupole couplings lay typically 10% from the measured ones, but small ones can be far off, and in four salts with nearly degenerate d orbitals Fe's Mössbauer splittings were mostly 1.6 to 3 times too large."}, "notes": ["The gradients are for atoms at rest. Vzz is the tensor's principal value of largest size. A coupling is the size of eQVzz/h, for the isotope's tabulated quadrupole moment Q (Stone, IAEA, INDC(NDS)-0833, 2021). A site's number counts its element's sites in the structure's order.", "Spin–orbit coupling is left out, which can move the gradients at and beside Tl, Pu and Te. In our tests it moved some heavy elements' by next to nothing, and Bi's in Bi₂Se₃ by over half.", "We haven't compared a gradient at Tl1 and Tl2 with measurement, so the known error doesn't cover it.", "The gradients are those of the magnetic state, whose order, uneven filling of the orbitals or slight distortion can give a site a gradient or an asymmetry that the structure's symmetry forbids. Where it makes a site's atoms differ, the largest is given. An NQR line leaves out the hyperfine field of that order, which would split it.", "The remaining notes are on the crystal's structure and ground state.", "A partly filled 5f shell has several states in r²SCAN, and a calculation can end in one that is up to 0.1 eV per atom above the lowest, with another gap and another ranking of the magnetic orders.", "The ground state's band edges weren't searched for again with spin–orbit coupling, so its gap with that may be too wide. The ground state's two gaps alone don't show whether spin–orbit coupling has inverted the bands.", "r²SCAN+rVV10 can choose the wrong magnetic order, or give one to a crystal that really has none."], "caution": "Some of these results are doubtful; see the notes after them.", "structure": {"cell": {"a": 7.645, "b": 13.374, "c": 8.401, "beta": 108.02}, "sites": [["Tl", "2a", 0, 0, 0], ["Tl", "4g", 0, 0.3268, 0], ["Sc", "2d", 0, 0.5, 0.5], ["Pu", "4h", 0, 0.1654, 0.5], ["Te", "4i", 0.2557, 0, 0.7179], ["Te", "8j", 0.2286, 0.3417, 0.7117]], "relaxed_in": "r²SCAN+rVV10", "starting_structure": "a calculated one from the Alexandria database"}, "values": {"sites": {"Tl1": {"Vzz_1e21_V_per_m2": 6.19, "asymmetry": 0.78}, "Tl2": {"Vzz_1e21_V_per_m2": -3.93, "asymmetry": 0.06}, "Sc": {"Vzz_1e21_V_per_m2": 0.57, "asymmetry": 0.57, "Vzz_axis": "at 75° to its shortest bond (to Te)", "isotope": "45Sc", "quadrupole_coupling_size_MHz": 3.05, "highest_NQR_line_MHz": 0.631}, "Pu": {"Vzz_1e21_V_per_m2": null}, "Te1": {"Vzz_1e21_V_per_m2": 6.97, "asymmetry": 0.96}, "Te2": {"Vzz_1e21_V_per_m2": 5.92, "asymmetry": 0.52}}}, "ground_state": {"method": "r²SCAN+rVV10", "program": "dft", "energy_above_hull_meV_per_atom": 4, "magnetic_order": "antiferromagnetic"}, "notes_on_the_results": {"notes": ["In 10²¹ V/m², Vzz comes out as +9.55 (asymmetry 0.22) at Pu. That isn't given as a value, since the f shell may be partly filled, and this calculation can't be relied on for which of its orbitals are filled.", "Where the asymmetry is near 1, Vzz's sign and axis say little.", "The remaining notes are on the crystal's structure and ground state.", "The ground state's moments on plutonium are the spins alone, without the orbital moments that spin–orbit coupling brings. The real moments on plutonium, and their order, may be quite different, or they may vanish.", "In r²SCAN+rVV10, a gap as narrow as this crystal's is often half the real one, or less."]}, "run_times": {"this_property": ["r²SCAN+rVV10 single point with electric field gradients (24 atoms, 54 k-points, spin-polarised): 92 s on 16 vCPUs (AMD EPYC)."]}}